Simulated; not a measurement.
{"formula": "PaSbH2", "space_group": "R-3m", "property": "orbital make-up of the electronic states", "method": {"name": "r²SCAN, with Löwdin's projections of the states", "program": "our DFT code", "known_error": "In our tests on 61 crystals, our DFT code and VASP agreed within 0.05 eV on a centre and 1 point on a share nine times in ten, but another choice of orbitals often changes a share by 10 to 60% of itself, and typically moves a centre by 0.1 eV, or by 0.3 for an early metal's d and 0.7 for a metal's p."}, "notes": ["Our DFT code projects the states on free atoms' orbitals, made orthogonal by Löwdin's method, and our own script averages over energy, so counts and shares are approximate.", "A shell's centre is the mean energy of the middle 80% of its filled states, over all its element's atoms, and its marks are the means around their 10% and 90% points. Its count includes its share of the bonds, so a formally empty shell has one too.", "Energies are from the valence-band top, and states are counted down to −12 eV, or −17 for Pa 6d, Sb 5s and Sb 5p. A shell may have gaps between its marks, so its centre is a mean and needn't be a level. Weight in a distant band can pull a mark far out, and the centre too.", "In reality the 5f states of Pa are much changed by spin–orbit coupling and by correlation, which are left out, so their figures are only a rough guide.", "The shares of the highest filled and the lowest empty state are means over any states that are degenerate with them. Those within 0.3 eV can differ, since a flatter band nearby can outweigh that state.", "The rest of the states lies in shells that aren't named, such as most elements' outer s, or in no orbital, as between the atoms. Most metals' empty p shells aren't projected on, so their neighbours' counts and shares take in part of that weight.", "The d shell of Pa is wide enough to take in part of the neighbours' states, so its weight in the filled states can be too high.", "These states are calculated without spin–orbit coupling, which would split Sb 5p.", "The remaining notes are on the crystal's structure and ground state.", "Few compounds of Pa have been made, so a missing competing phase is likelier than usual."], "caution": "The crystal's structure or ground state is in some doubt; see the notes after the results.", "values": {"filled_shells": {"Pa 6d": {"electrons_per_atom": 3.0, "centre_eV": null, "lower_mark_eV": null, "upper_mark_eV": -0.7}, "Pa 5f": {"electrons_per_atom": 1.7, "centre_eV": -1.4, "lower_mark_eV": -4.3, "upper_mark_eV": -0.3}, "Sb 5s": {"electrons_per_atom": 1.4, "centre_eV": -8.72, "lower_mark_eV": -9.7, "upper_mark_eV": -6.0}, "Sb 5p": {"electrons_per_atom": 3.2, "centre_eV": -1.78, "lower_mark_eV": -4.6, "upper_mark_eV": -0.4}, "H 1s": {"electrons_per_atom": 0.9, "centre_eV": -4.65, "lower_mark_eV": -6.5, "upper_mark_eV": -2.4}}, "shares_within_0.3_eV_of_the_valence_band_top_percent": {"Pa 5f": 44, "Sb 5p": 37, "Pa 6d": 17, "H 1s": 1, "the rest": 1}, "shares_within_0.3_eV_of_the_conduction_band_bottom_percent": {"Pa 5f": 93, "Pa 6d": 5, "the rest": 1}, "shares_of_the_highest_filled_state_percent": {"Pa 5f": 75, "Sb 5p": 24}, "shares_of_the_lowest_empty_state_percent": {"Pa 5f": 91, "Pa 6d": 5, "the rest": 3}}, "structure": {"cell": {"a": 3.828, "c": 13.959}, "sites": [["Pa", "3a", 0, 0, 0], ["Sb", "3b", 0, 0, 0.5], ["H", "6c", 0, 0, 0.3025]], "relaxed_in": "r²SCAN", "starting_structure": "a calculated one from the Alexandria database"}, "ground_state": {"method": "r²SCAN", "program": "our DFT code", "energy_above_hull_meV_per_atom": 0, "magnetic_order": "none"}, "notes_on_the_results": {"notes": ["Part of Pa 6d lies far down, among the s bands, which pull its lower mark down to −7.8 eV, and can pull its centre too, which comes out at −3.82 eV, so neither is given as a value.", "The remaining notes are on the crystal's structure and ground state.", "In r²SCAN, a gap as narrow as this crystal's is often half the real one, or less."]}, "run_times": {"this_property": ["Our DFT code, r²SCAN single point with density of states (4 atoms, 9×9×9 k-mesh, 17×17×17 k-mesh for the density of states): 12 s on 4 vCPUs (Intel Xeon)."]}}